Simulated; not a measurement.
{"formula": "Li2PaNpS4", "space_group": "P2/m", "property": "magnetic ground state among collinear orders", "method": {"name": "r²SCAN", "program": "dft", "known_error": "On compounds of Ce, Yb and the actinides in our tests, it told rightly whether a magnet has a net moment or is an antiferromagnet in 29 of 41, and gave moments to 30 of 43 that have no magnetic order."}, "notes": ["The moments are spins alone, and a site's is that within a sphere whose radius is about 0.4 of its atom's shortest bond.", "The values with spin–orbit coupling rest on a further run, with no atom moved and the spins started along c. All the others leave it out. A small change in an actinide's spin doesn't show that the coupling matters little.", "Few compounds of Pa have been made, so a missing competing phase is likelier than usual.", "A partly filled 5f shell has several states in r²SCAN, and a calculation can end in one that is up to 0.1 eV per atom above the lowest, with another gap and another ranking of the magnetic orders.", "The moments on protactinium and neptunium are the spins alone, without the orbital moment, which opposes the spin and is usually as large or larger. The real moments on protactinium and neptunium, and their order, may be quite different, or they may vanish.", "r²SCAN puts the filled 5f levels of protactinium and neptunium too high and the empty ones too low, which can close a gap.", "r²SCAN can give a metal moments that are too large, or that the real one lacks, and can choose the wrong order."], "caution": "Some of these results are doubtful; see the notes after them.", "structure": {"cell": {"a": 6.683, "b": 3.902, "c": 6.845, "beta": 109.63}, "sites": [["Li", "1a", 0, 0, 0], ["Li", "1f", 0, 0.5, 0.5], ["Pa", "1e", 0.5, 0.5, 0], ["Np", "1g", 0.5, 0, 0.5], ["S", "2m", 0.2415, 0, 0.7504], ["S", "2n", 0.2419, 0.5, 0.2393]], "relaxed_in": "r²SCAN", "starting_structure": "a calculated one from the Alexandria database"}, "values": {"magnetic_order": "antiferromagnetic", "kind_of_order_is_decided_in_this_method": true, "net_moment_μB_per_formula_unit": 0.0, "site_moments_μB": {"Pa": [1.09, -1.09], "Np": [3.69, -3.69]}, "with_spin_orbit": {"sizes_of_spin_moments_μB": {"Pa": 1.01, "Np": 3.54}}, "without_it_on_the_same_k_points": {"sizes_of_spin_moments_μB": {"Pa": 1.09, "Np": 3.69}}, "list_of_orders": [{"order": "the ground state's order (spins opposed in none of the Pa–Pa pairs at 3.90 Å, none of the Np–Pa pairs at 3.94 Å, all of the Pa–Pa pairs at 6.68 Å and none at 6.84 Å)", "energy_meV_per_magnetic_atom": -4.3}, {"order": "parallel spins", "energy_meV_per_magnetic_atom": 0}, {"order": "spins opposed in none of the Pa–Pa pairs at 3.90 Å, half of the Np–Pa pairs at 3.94 Å, none of the Pa–Pa pairs at 6.68 Å and all at 6.84 Å", "energy_meV_per_magnetic_atom": 56}, {"order": "spins opposed in all of the Pa–Pa pairs at 3.90 Å, half of the Np–Pa pairs at 3.94 Å, all of the Pa–Pa pairs at 6.68 Å and all at 6.84 Å", "energy_meV_per_magnetic_atom": 105}]}, "ground_state": {"method": "r²SCAN", "program": "dft", "energy_above_hull_meV_per_atom": 52}, "notes_on_the_results": {"notes": ["By their coarse meshes of k-points, the list's energies can be several meV off.", "Spins are parallel out to 3.94 Å, and opposed in all of the Np–Np pairs at 6.68 Å and in all of the Pa–Pa pairs at 6.68 Å. The spins form alternating (100) layers, 6.3 Å apart.", "This is the lowest state found from ten collinear starts. The list's distances and energies, per Pa or Np atom, are from rougher runs with fewer k-points, on the structure relaxed from parallel spins. With the full k-points, and relaxed only where that promised a gain, this state lies 4.3 meV per Pa or Np atom below parallel spins. Relaxing this order promised next to no gain, so its structure is the one to which the parallel start relaxed. The list leaves out further states, from +58 up."]}}